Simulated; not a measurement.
{"material": "amorphous Si₇₄H₂₆ at 2.272 g/cm³", "nominal_atomic_percent": {"H": 26.0, "Si": 74.0}, "how_its_cells_were_made": "Learned potentials (NEPs) cooled 6 melts of about 123 atoms (starting temperature 1900 to 2000 K) at 4.1 to 280 K/ps, at the stated density. Of several coolings of each, the amorphous one of lowest energy was annealed by the learned potential PET-MAD. The amorphous ones were 6 from NEP89. VASP, in r²SCAN+rVV10 without spin, then relaxed each glass's atoms at 0 K. Springs hindered gas molecules from forming while it was hot. The density is an input. So fast a quench leaves far more dangling bonds than a real film has, and the composition may really crystallise or unmix.", "cell": "Number 4 of 6. One cell's values scatter about the glass's.", "atoms_in_the_cell": {"H": 32, "Si": 91}, "structure": {"method": "A learned potential's quench, last relaxed in r²SCAN+rVV10 by our DFT code.", "cubic_cell_side_angstrom": 12.367, "positions_angstrom": {"H": [[9.06, 10.39, 6.57], [9.91, 0.52, 5.71], [7.8, 0.06, 10.3], [0.64, 3.22, 5.5], [9.38, 3.9, 11.93], [0.79, 0.1, 8.36], [0.17, 2.82, 8.26], [1.92, 1.71, 9.94], [11.02, 2.19, 12.2], [5.72, 0.51, 10.41], [11.8, 1.36, 2.35], [6.47, 10.69, 10.98], [9.1, 1.9, 10.69], [12.15, 1.12, 4.81], [10.52, 2.45, 6.58], [0.99, 2.64, 11.8], [1.23, 1.49, 6.77], [11.12, 12.15, 7.1], [9.72, 5.15, 0.97], [5.59, 10.23, 9.06], [4.77, 11.59, 8.06], [11.29, 1.3, 10.4], [11.55, 4.17, 0.14], [1.44, 11.74, 6.37], [6.44, 12.32, 8.86], [8.1, 2.25, 3.77], [7.69, 0.77, 5.1], [10.18, 3.5, 9.49], [7.5, 3.78, 0.73], [8.73, 12.03, 8.11], [10.76, 3.63, 2.02], [10.44, 4.98, 7.4]], "Si": [[8.93, 7.37, 10.56], [8.88, 3.82, 8.82], [10.5, 0.61, 2.45], [3.4, 10.78, 11.01], [8.57, 11.25, 0.63], [3.85, 6.99, 11.33], [6.43, 9.03, 8.99], [1.85, 11.94, 0.05], [3.43, 4.04, 3.27], [4.99, 7.27, 9.35], [6.28, 7.13, 3.77], [9.57, 2.44, 11.98], [3.24, 11.51, 1.86], [1.5, 4.83, 10.49], [6.02, 5.28, 8.82], [9.16, 3.08, 6.61], [1.88, 1.88, 0.35], [2.67, 4.28, 6.96], [5.06, 1.85, 10.31], [8.04, 10.85, 4.26], [8.69, 9.44, 9.52], [4.06, 1.07, 5.36], [5.19, 0.08, 0.98], [11.72, 5.72, 7.52], [5.63, 2.84, 5.53], [0.81, 4.17, 8.41], [2.62, 1.97, 6.89], [8.59, 1.15, 1.24], [9.79, 7.64, 2.96], [6.5, 8.39, 6.78], [6.1, 11.91, 3.15], [4.8, 11.24, 5.03], [6.77, 4.54, 12.04], [3.11, 1.46, 9.07], [3.19, 7.53, 7.86], [11.71, 10.52, 4.56], [0.28, 5.57, 3.69], [7.36, 5.14, 3.24], [9.06, 4.45, 4.7], [8.54, 7.38, 6.81], [6.71, 10.58, 6.13], [1.12, 6.19, 1.6], [10.96, 12.23, 10.3], [11.95, 6.83, 5.52], [3.01, 9.65, 4.72], [11.78, 7.49, 9.04], [10.01, 12.05, 4.5], [11.71, 9.01, 6.23], [2.27, 5.25, 4.89], [0.25, 8.9, 11.87], [1.03, 8.49, 1.65], [7.43, 1.62, 6.29], [5.16, 6.84, 5.74], [7.86, 8.77, 3.33], [4.54, 4.33, 0.18], [3.51, 11.59, 8.82], [5.01, 4.73, 6.81], [4.67, 7.57, 2.16], [11.87, 11.71, 8.3], [3.4, 5.68, 1.65], [12.32, 5.37, 12.13], [3.1, 9.27, 2.44], [5.55, 8.08, 0.1], [5.5, 10.42, 12.06], [4.19, 2.06, 0.12], [2.29, 8.66, 10.83], [2.95, 7.46, 5.56], [6.8, 3.44, 9.96], [8.81, 11.43, 10.72], [1.6, 6.88, 9.38], [8.75, 6.08, 1.59], [1.78, 2.46, 2.66], [5.7, 3.5, 3.29], [2.61, 0.53, 3.62], [12.12, 11.12, 11.94], [2.43, 9.59, 8.54], [9.73, 6.6, 5.04], [3.79, 4.77, 10.41], [10.94, 3.93, 3.46], [9.67, 9.28, 7.37], [8.31, 6.04, 8.69], [7.31, 12.19, 7.69], [6.86, 10.14, 1.77], [0.18, 9.53, 8.25], [11.14, 7.18, 11.24], [10.72, 10.94, 1.38], [7.44, 6.78, 12.2], [1.44, 11.35, 4.93], [0.09, 2.49, 4.32], [7.04, 1.7, 2.84], [11.47, 9.21, 2.69]]}}, "density": {"method": "It's an input.", "g_per_cm3": 2.27}, "pressure": {"method": "The static pressure at that density, in r²SCAN+rVV10 by our DFT code.", "known_error": "It was within 1.5 GPa of VASP's in 19 films. It depends on the quench, and isn't a prediction of a deposited film's stress.", "gpa": 6.3}, "thermal_conductivity": {"method": "Calculated by the harmonic theory of Allen and Feldman, in r²SCAN+rVV10 without spin, by our plane-wave PAW DFT code. That relaxed the cell's atoms again at its volume, to 0.003 eV/Å, and found its force constants by perturbation theory, at 500 eV and the k-point (¼, ¼, ¼). They were interpolated to 4×4×4 wavevectors. The long-ranged forces of the Born charges are left out in this cell, where the filled and empty levels at that k-point, which may be a defect's, lie within 0.5 eV, and the levels there are smeared by 0.05 eV. A mode's diffusivity sums its couplings to the others by the heat flux, and we gave that sum's delta function a Gaussian's standard deviation of 1.2 meV, which is four spacings of the lower half of the modes. The modes have Bose–Einstein statistics, and the structure is frozen at every temperature. Anharmonicity, the long free paths of sound waves, any electrons' heat and a film's interfaces are left out.", "known_error": "It failed its check, and can read far too low. For 17 films of silicon nitride, silicon and carbon at room temperature, it gave a median 0.7 of the measured value, and 0.4 to 1.0 for eight in ten. It told them apart no better than one constant does. Hydrogenated silicon came out at a third of the measured value, and a bulk diamond-like carbon at under a tenth. Three carbon films read 0.8 to 1.5 at room temperature, and 0.4 to 0.9 at 100 K.", "cautions": ["Some of these results are doubtful; see the notes after them."], "at_300_k_w_per_m_k": 0.561, "along_x_y_and_z_at_300_k_w_per_m_k": [0.551, 0.587, 0.546], "by_temperature_w_per_m_k": {"100 K": 0.346, "150 K": 0.441, "200 K": 0.5, "250 K": 0.537, "300 K": 0.561, "400 K": 0.589, "500 K": 0.604, "600 K": 0.612}, "notes_on_the_results": {"cautions": ["In this cell, halving or doubling the Gaussian changes the value at 100 K by 10%."]}}, "run_times": ["r²SCAN+rVV10 relaxation, perturbation theory and Allen–Feldman sums in our DFT code (123 atoms): 1,700 s on 16 vCPUs (AMD EPYC)."]}